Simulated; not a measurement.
{"formula": "Gd5Si3", "space_group": "P6_3/mcm", "property": "relaxed structure and ground state", "method": {"name": "r²SCAN+D4", "program": "dft", "in_general": "The crystal is relaxed with density functional theory in a plane-wave PAW code, using r²SCAN+D4, with spin. That is r²SCAN, a meta-GGA functional, with the D4 correction for dispersion forces. DFT starts from a learned potential's guess (PET-MAD or PET-OMat) where that lies near the starting structure, and from the starting structure too where the guess goes far. A few collinear magnetic orders are tried wherever a moment survives, and the relaxation keeps the starting symmetry unless such an order lowers it. All this is at 0 K, for perfectly ordered crystals, without zero-point energy, spin–orbit coupling or a Hubbard U. D4 adds an attraction between pairs of atoms, whose strength goes by their elements, their numbers of neighbours and their estimated charges, and a term for triples. For many elements the pairs' strength can change abruptly with the number of neighbours, which put steps of up to 40 meV per atom in the energies of their measured crystals as we scaled the cells. Such steps turned up with Be, Na, Mg, K, Ca, Cr, Mn, Fe, Co, Ni, Rb, Sr, Tc, Ru, Pd, In, Sn, Cs, Ba, Eu, Re, Os, Tl and Pb, though seldom with some of them. Smaller ones, of up to about 7 meV per atom, also turned up with some of the other elements, most often Mo and W."}, "structure": {"cell": {"a": 8.591, "c": 6.335}, "sites": [["Gd", "4d", "1/3", "2/3", 0], ["Gd", "6g", 0.261, 0, 0.25], ["Si", "6g", 0.6161, 0, 0.25]], "relaxed_in": "r²SCAN+D4", "starting_structure": "a measured one from the Crystallography Open Database", "before_relaxation": {"space_group": "P6_3/mcm", "cell": {"a": 8.513, "c": 6.421}, "sites": [["Gd", "4d", "1/3", "2/3", 0], ["Gd", "6g", 0.2424, 0, 0.25], ["Si", "6g", 0.6044, 0, 0.25]]}}, "values": {"volume_Å3_per_atom": 25.31, "density_g_per_cm3": 7.14, "formation_energy_eV_per_atom": -0.742, "band_gap_eV": 0.0, "magnetic_order": "ferromagnetic", "net_spin_moment_μB_per_formula_unit": 38.01, "largest_atomic_spin_moment_μB": 7.32}, "measured": ["Measured at an unlisted temperature: a = 8.513 Å and c = 6.421 Å (Journal of Solid State Chemistry 177, 415, 2004; COD 1533596). The relaxed volume is 0.5% larger. In the measured cell, the relaxed fractional coordinates put every atom within 0.16 Å of its measured place."], "notes_on_the_results": {"notes": ["Relaxed Gd₅Si₃: space group P6_3/mcm, 16 atoms in the primitive cell, 25.31 Å³ per atom, 7.14 g/cm³", "Neighbours: Gd1 has 6 Si at 3.11 Å and 8 Gd (2 at 3.17 and 6 at 3.59 Å). Gd2 has 5 Si (2 at 2.92, 1 at 3.05 and 2 at 3.34 Å) and 4 Gd at 3.59 Å. Si has 9 Gd at 2.92 to 3.34 Å. The shortest Si–Si distance is 3.74 Å.", "Formation energy: −0.742 eV per atom, from ferromagnetic hcp Gd (space group P6_3/mmc) and Si (space group Fd-3m).", "Magnetism: ferromagnetic, with a net moment of 38.01 μB per formula unit (μ₀M = 2.188 T). The moments within atomic spheres, whose radii are about 0.4 of each atom's shortest bond and so grow with it, are Gd1 7.32, Gd2 7.23, Si −0.18 μB.", "This is the lowest state found from ten collinear starts. On the structure relaxed from parallel spins, rougher runs with fewer k-points give the states these energies in meV per Gd, by the share of pairs that are opposed: parallel, 0; half of Gd1–Gd1 at 3.17 Å, 1/4 of Gd1–Gd2 at 3.59 Å and 1/3 of Gd2–Gd2 at 3.88 Å, +50; none of Gd1–Gd1 at 3.17 Å, 1/3 of Gd1–Gd2 at 3.59 Å and 2/3 of Gd2–Gd2 at 3.88 Å, +53; all of Gd1–Gd1 at 3.17 Å, half of Gd1–Gd2 at 3.59 Å and 2/3 of Gd2–Gd2 at 3.88 Å, +82. With each relaxed and with the full k-points, the best other state lies 35 meV per Gd higher. The list leaves out further states, from +90 up.", "Band gap (r²SCAN+D4): none, as the valence and conduction bands overlap, by at least 0.57 eV. The density of states at the Fermi level, averaged over about 0.1 eV, is 0.27 per eV per atom. Its spin polarisation is 92%, in favour of the majority spin."]}, "run_times": {"this_calculation": ["r²SCAN+D4 single point, 3 runs (16 atoms, spin-polarised): from 20 s (36 k-points) to 26 s (96 k-points, light settings) on 4 vCPUs (AMD EPYC), summing to 69 s.", "r²SCAN+D4 single point, 10 runs (spin-polarised): from 18 s (16 atoms, 96 k-points, light settings) to 1.9 min (32 atoms, 144 k-points) on 16 vCPUs, summing to 6.4 min.", "r²SCAN+D4 relaxation, 2 runs (spin-polarised, 6 steps): 36 s (16 atoms, 150 k-points) and 80 s (32 atoms, 75 k-points) on 16 vCPUs (AMD EPYC).", "r²SCAN+D4 single point with band energies, 4 runs (16 atoms, 288 k-points, spin-polarised): from 28 s (bands at 6 k-points) to 97 s (bands at 173 k-points) on 16 vCPUs, summing to 3.9 min.", "Together these used 3.3 vCPU-hours."]}}